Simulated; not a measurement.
{"formula": "Na2CeVO4", "space_group": "P2/m", "property": "magnetocrystalline anisotropy and orbital moments", "method": {"name": "r²SCAN with spin–orbit coupling, in the projected form, by second variation", "program": "dft", "known_error": "On insulators with first-row d³ or high-spin d⁵ ions in our tests, it missed the measured anisotropy by up to 0.35 meV per magnetic atom. On eight of those in the DFT code, second variation missed by up to 0.13 meV, which was half of that crystal's measured value, and gave the wrong sign for one with a tiny anisotropy. r²SCAN has no unique form for spins that can tilt. On 60 random magnets with small cells, in the DFT code but with older PAW data and coarser k-meshes, the spin–orbit part in its multicollinear form, which we trust less, differed from the projected form's by a median of 21%, and had the other sign for 6. In the projected form, second variation came within 10% of self-consistent runs for 56 of the 58 of those that had both."}, "notes": ["These values belong to the calculated collinear order, which may well not be the real one, and another order would have others.", "Spin–orbit coupling is added to the collinear state by second variation. In r²SCAN the spin moments within atomic spheres are V ±2.04 μB. This calculation leaves out the U, so its moments and gap differ from the ground state's. Without spin–orbit coupling, and on a rough k-mesh, the gap is about 0.6 eV.", "None of the insulators with first-row d³ or high-spin d⁵ ions that we set against measurement had a measured anisotropy over 0.3 meV per magnetic atom. Where the calculated one was larger, PBE and r²SCAN have differed by as much as a factor of two or three.", "The anisotropy is for 0 K, and includes the dipolar energy. We haven't tested the orbital moments against measurements.", "The remaining notes are on the crystal's structure and ground state.", "In our tests on oxides, the gap in r²SCAN with a U missed measured ones by 0.5 eV on average, and was about as often too wide as too narrow.", "r²SCAN+U can choose the wrong magnetic order, or give one to a crystal that really has none."], "caution": "Some of these results are doubtful; see the notes after them.", "structure": {"cell": {"a": 5.5, "b": 3.387, "c": 5.792, "beta": 108.42}, "sites": [["Na", "1a", 0, 0, 0], ["Na", "1e", 0.5, 0.5, 0], ["Ce", "1f", 0, 0.5, 0.5], ["V", "1g", 0.5, 0, 0.5], ["O", "2m", 0.2474, 0, 0.7196], ["O", "2n", 0.2746, 0.5, 0.2898]], "relaxed_in": "r²SCAN+U (U = 1 eV on Ce and 1 eV on V)", "starting_structure": "a calculated one from the Alexandria database"}, "values": {"anisotropy_constant_MJ_per_m3": 0.53, "anisotropy_energy_meV_per_magnetic_atom": 0.34, "easy_axis": "[1 0 −0.97]", "direction_is_clear_of_the_known_error": false, "orbital_moments_μB": {"spins along [1 0 −0.97]": {"V": -0.042}, "spins along b": {"V": -0.027}}}, "ground_state": {"method": "r²SCAN+U", "program": "dft", "energy_above_hull_meV_per_atom": 108, "magnetic_order": "antiferromagnetic", "kind_of_order_is_decided_in_this_method": false}, "notes_on_the_results": {"notes": ["In the calculated order, spins are opposed in all of the V–V pairs at 3.39 Å. The real crystal's pattern can be another.", "The easiest direction comes out as [1 0 −0.97]. Spins along b cost 0.337 meV per magnetic atom more, and along [1 0 0.94], the hardest, 0.339. The barrier between the first two is K = 0.53 MJ/m³. In our tests on insulators semilocal functionals have missed by as much as this K, so which direction is easiest is in some doubt.", "In meV per magnetic atom, the energy along b less that along [1 0 −0.97] is made of +0.312 from spin–orbit coupling in second variation and +0.025 from the dipolar fields between the atoms (without a sample's shape). Half the change in each element's spin–orbit energy is Na +0.000, Ce +0.146, V +0.172, O +0.009. That splits what two elements cause together equally between them, and would add up to the first part if second order were exact.", "Orbital moments are means over a site's atoms, projected on orthogonalised (Löwdin) atomic orbitals, in second variation, and positive where parallel to the atom's spin.", "The dipolar part is summed over the spin density of the run without spin–orbit coupling. It leaves out each atom's field on itself, taking an atom to be all the points that lie nearest to it. With touching spheres as the atoms, it would be +0.026 meV per magnetic atom, in place of +0.025.", "In its projected form, r²SCAN sees the spin density only along the direction that is being tested, so a tilt of the spins away from that direction has no exchange field.", "The finest k-mesh has 600 points, with a smearing of 0.05 eV. The directions are compared by their free energies at that smearing. The PAW data and the cutoff, of 594 eV, are the defaults of the DFT code.", "The remaining notes are on the crystal's structure and ground state.", "The magnetic order is undecided, since the lowest states are too close to rank with confidence.", "The gap depends on the order: in r²SCAN+U and on the same k-points, another state, with a net moment of 3.0 μB per formula unit, has a gap that is 0.40 eV narrower."]}, "run_times": {"this_property": ["r²SCAN single point (16 atoms, 75 k-points, spin-polarised): 29 s on 4 vCPUs (Intel Xeon).", "NumPy and SciPy, dipolar sum over the spin density: 12 s on 4 vCPUs (Intel Xeon).", "r²SCAN single point with force-theorem magnetic anisotropy, continued from the converged state (16 atoms, 75 k-points, 600-point k-mesh for the non-self-consistent bands, spin-polarised): 4.5 min on 4 vCPUs (Intel Xeon).", "Together these used 21 vCPU-minutes."]}}